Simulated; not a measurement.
{"formula": "MgHgS2", "space_group": "R3m", "property": "spontaneous polarisation and its reversal", "method": {"name": "r²SCAN, by the Berry phase along a path from a relaxed non-polar structure, at 0 K", "program": "The DFT code, with our own scripts for that structure, the path, the branch and the barrier", "known_error": "The error of these figures isn't known, since our tests against measurement counted no such run."}, "notes": ["Of two far references that were found, DFT was given only the one that a learned potential, PET-OMat, chose after relaxing each itself. No value here is the potential's.", "References were sought only in the crystal's primitive cell. An antipolar order that needs a larger cell wasn't tried, and could lie far lower, even below the crystal.", "The search can miss a real ferroelectric, as in our tests it did NaNO₂, which reverses by turning its groups.", "Spin–orbit coupling, which the path leaves out, may narrow the gap along it, and if it closes the gap the polarisation doesn't hold."], "caution": "Some of these results are doubtful; see the notes after them.", "structure": {"cell": {"a": 4.107, "c": 19.958}, "sites": [["Mg", "3a", 0, 0, 0], ["Hg", "3a", 0, 0, 0.4967], ["S", "3a", 0, 0, 0.3685], ["S", "3a", 0, 0, 0.8772]], "relaxed_in": "r²SCAN", "starting_structure": "a calculated one from the Alexandria database"}, "values": {"spontaneous_polarisation_μC_per_cm2": null, "switching_barrier_upper_bound_meV_per_atom": null, "polar_well_depth_upper_bound_meV_per_atom": null, "ideal_switching_field_upper_bound_MV_per_cm": null}, "ground_state": {"method": "r²SCAN", "program": "dft", "energy_above_hull_meV_per_atom": 40, "magnetic_order": "none"}, "notes_on_the_results": {"notes": ["This run failed a check, so its figures are only in these notes, as calculated, and aren't given as values. The route that was found is so long and so high that it says little of the crystal's own polarisation.", "The polarisation came out as 55.3 μC/cm², along +c. The polarisation is the change from the reference, a non-polar structure halfway to the reversed crystal, on the one branch that the Berry phase follows over 9 points of a path from there to the crystal, which are interpolated and not relaxed. It is the charge that this route carries, and one that moves other atoms, or turns whole molecules, can give another size or the opposite sign.", "Relaxed with its symmetry held, the reference has space group C2/m, and came out 18.3 meV per atom above the crystal.", "With its own axes and origin, it has a = 6.968 Å, b = 3.807 Å, c = 6.765 Å and beta = 91.4°, with Mg at 2a (0, 0, 0), Hg at 2d (0, 0.5, 0.5) and S at 4i (0.3383, 0, 0.1945).", "From the reference to the crystal, the crystal's sites move along the polarisation by Mg +0.87, Hg +0.81, S1 +0.28 and S2 −0.28 Å, measured from the mean of the S atoms. The largest shift in any direction is 1.47 Å, of Mg.", "Barrier to reversal: at most 226 meV per atom, at 42% of the way from the crystal to the reference. The points between the two are interpolated and not relaxed, so the hump may be far smaller or absent on a better path, and another route could be easier. Without the hump, the barrier would be the reference's own height.", "Ideal switching field: at most 99.9 MV/cm, from the path's steepest slope of the energy against the polarisation, with the whole crystal turning over at once. Real crystals switch at far lower fields, by moving the walls between domains, if they don't break down first.", "The path has a gap at every point that was calculated, and the reference's is 2.01 eV.", "The search found only far references, which take a large shear, or a shift of over 1.2 Å for some atom or 0.56 Å as a root mean square. A real crystal may well not switch by so long a route.", "The remaining notes are on the crystal's structure and ground state.", "Another structure of this formula, one from Alexandria in space group Pna2_1, lies 5 meV per atom below the crystal.", "Without spin–orbit coupling, a narrow gap in r²SCAN of a compound of Sb, Te, Hg or Tl can be too wide as well as too narrow."]}, "run_times": {"this_property": ["The learned potential PET-OMat, screening of polarisation-switching paths (4 atoms, 2 paths): 11 s on 4 vCPUs (Intel Xeon).", "r²SCAN relaxation, 2 runs (4 atoms): 13 s (96 k-points, 6 steps) and 20 s (98 k-points, 11 steps) on 4 vCPUs (Intel Xeon).", "r²SCAN single point (4 atoms, 432 k-points): 11 s on 4 vCPUs (Intel Xeon).", "r²SCAN single point with band energies, 2 runs (4 atoms, 96 k-points): 8 s (bands at 46 k-points) and 14 s (bands at 185 k-points) on 4 vCPUs (Intel Xeon).", "r²SCAN single point with Berry-phase polarisation, 9 runs (4 atoms, 11×11×11 k-mesh): 21 to 45 s each on 4 vCPUs (Intel Xeon), summing to 5.7 min.", "Together these used 28 vCPU-minutes."]}}